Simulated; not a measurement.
{"formula": "LaPS", "space_group": "Pnma", "property": "point defect", "of": {"defect": "As on S's site", "site": ["S", "4c", 0.0144, 0.25, 0.311]}, "method": {"name": "r²SCAN supercell at one k-point, searched from several starting structures in PBEsol, corrected for its size, and set against HSE06's band edges", "program": "VASP 6.6.1, with our DFT code for the band edges and the permittivity, and pydefect 0.10.1 for the correction", "known_error": "Twenty-four acceptors' levels were 0.26 eV from measured ones on average, and mostly too deep, and localised holes were up to 0.8 eV too deep; formation energies were 0.5 eV off for Schottky and Frenkel pairs, nearly all in halides, and a like calculation of neutral oxygen vacancies was 0.8 eV off."}, "notes": ["Aligned by the mean electrostatic potential, HSE06's valence-band top lies 0.26 eV below r²SCAN's, and its conduction-band bottom 0.01 eV below r²SCAN's, whose gap is 0.49 eV with the supercell's settings. Unless it is said below, a deep level stays put while those edges move, so its depth changes by that edge's shift."], "caution": "Some of these results are doubtful; see the notes after them.", "structure": {"cell": {"a": 5.737, "b": 5.636, "c": 17.342}, "sites": [["La", "4c", 0.0163, 0.25, 0.1374], ["La", "4c", 0.483, 0.25, 0.8504], ["P", "8d", 0.1879, 0.0497, 0.503], ["S", "4c", 0.0144, 0.25, 0.311], ["S", "4c", 0.4876, 0.25, 0.6801]], "relaxed_in": "r²SCAN", "starting_structure": "a calculated one from the Materials Project"}, "values": {"host_band_gap_eV": 0.74, "stable_charges": [1, 0, -1], "transition_levels": [{"charges": "+1/0", "above_valence_band_eV": 0.22, "below_conduction_band_eV": 0.52}, {"charges": "0/-1", "above_valence_band_eV": 0.28, "below_conduction_band_eV": 0.46}], "formation_energy_with_fermi_level_at_valence_band_top_eV": {"+1": 1.02, "0": 1.24, "-1": 1.52}, "formation_energy_with_fermi_level_in_mid_gap_eV": 1.15, "growth_for_these_energies": {"favours_the_defect": "most", "chemical_potentials_from_elements_at_0_K_eV": {"As": -0.12, "S": -2.0}, "in_equilibrium_with": ["solid LaP₂ from the Materials Project", "solid LaAsS"]}, "unpaired_electrons": {"+1": 0, "0": 1, "-1": 0}}, "ground_state": {"method": "r²SCAN", "program": "our DFT code", "energy_above_hull_meV_per_atom": 0, "magnetic_order": "none"}, "notes_on_the_results": {"notes": ["Charges from +1 to −1 were calculated, in a supercell of 96 atoms whose images lie 11.5 Å apart. There, at one mean-value k-point, away from Γ, VASP relaxed ten defect structures with PBEsol, and then, with r²SCAN, the best at each charge that the defect held. A relaxation stops, often at its first step in the second functional, once it is predicted to gain under 4 meV more in the first or 8 meV in the second, and that gain is counted. One that runs out of steps may have up to 50 meV left. The size correction (after Kumagai and Oba) uses a static permittivity of 16.2 to 17.2 by axis. Of two sites it is on the one that is lowest at a charge of −1, by 0.06 eV in PBEsol. Its other charges were started only there, and on another site its levels may differ.", "At the level (0/−1) the hole is localised on a single As (one with 5 La neighbours). Its energy is taken from the orbital that it empties, in the distorted cell with that orbital filled, since r²SCAN would spread it out, and moves with the valence-band top from r²SCAN to HSE06. In our tests holes that spread this far over their neighbours came out 0.2 to 0.3 eV too deep in a cell of the usual size. So this acceptor may really be shallow.", "At a charge of −1, it has 5 La at 2.90 to 2.99 Å, where S had 5 La at 2.90 to 3.02 Å. At a charge of +1, it has 1 S at 2.34 Å and 4 La at 2.91 to 3.12 Å, where S had 5 La at 2.90 to 3.02 Å (of which 1 La is now 3.54 Å away), and lies 0.5 Å off the site, and one S atom has moved 0.7 Å towards the defect's site. At a charge of 0 the defect has the localised hole. 40% of its orbital is on one As, with 10% on one La nearby. The As's 5 bonds to La, of 2.90 to 2.99 Å, lengthen by between 0.03 and 0.21 Å.", "The following capture's numbers are only for information, and aren't settled, since the carrier is loosely trapped, and in GaN such a one's emission came out 0.8 eV too low. At a charge of 0 the defect can capture an electron from the conduction-band bottom, which frees 0.46 eV. The atoms then move, by 2.4 amu^½ Å in mass-weighted distance, and give 0.23 eV to phonons, so the emission peaks at 0.24 eV. Of that relaxation, 0.06 eV is the correction for the cell's size, mostly for the ions' polarisation beyond it. The motion and its forces are only those within the cell. By the forces that set off that motion, the phonons' mean energy is 20 meV, and so the Huang–Rhys factor is 11. That makes the band 0.16 eV wide at half its height in the cold, and 0.26 eV at 300 K. The two states' parabolas cross 0.06 eV up, which is the classical barrier to capture without light. Any error in HSE06's gap passes into these energies.", "Much of the conduction-band bottom lies on La, whose 4f levels r²SCAN misplaces, so the defect's levels are less sure than usual. Not every starting structure settled in the search for a distortion that traps a hole at a charge of −1, so a lower state at a charge of 0 may have been missed.", "The charge 0 is stable by only 0.03 eV, which is within this method's error, so it may not be stable at all. Only the nearest neighbours are listed, so longer bonds may be left out.", "The remaining notes are on the crystal's structure and ground state.", "Learned potentials relaxed some other structures of this formula and put them higher, and DFT didn't calculate them, so one may still be lower.", "In r²SCAN, a gap as narrow as this crystal's is often half the real one, or less."]}, "run_times": {"this_property": ["Our DFT code, r²SCAN single point (24 atoms, 18 k-points): 19 s on 4 vCPUs (AMD EPYC).", "Our DFT code, HSE06 single point with band energies (24 atoms, 18 k-points, bands at 5 k-points): 3.4 min on 32 vCPUs (AMD EPYC).", "Our DFT code, r²SCAN single point with band energies (24 atoms, 36 k-points, bands at 4 k-points): 34 s on 4 vCPUs (AMD EPYC).", "Our DFT code, r²SCAN DFPT Γ-point phonons, permittivity and Born charges with their ground state (24 atoms, 50 k-points, further k-points of its own for the field's response): 3.5 min on 16 vCPUs (AMD EPYC).", "pydefect, finite-size charge corrections, 34 runs: 2 to 5 s each on 4 vCPUs, summing to 1.7 min.", "Its runs, timed or not, include those on the perfect crystal, and any on an element, but not those behind its hull of competing phases."]}}